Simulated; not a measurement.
{"subject": "Diffusion of one Mn adatom on bare CoSi₂(111), ending in a Si–Co–Si trilayer", "series": ["Adatoms on bare CoSi₂(111), ending in a Si–Co–Si trilayer, in which the adatom changes", "Mn adatoms on bare faces of compounds and semiconductors, in which the substrate changes"], "substrate": "The cell has Co₂₇Si₅₄ and one adatom, in 11.26 × 11.26 Å at 120°, and is 23.1 Å high. The slab was cut from the bulk crystal, with 3 Si–Co–Si trilayers. The lowest is held at the bulk's places. Its lattice constants are r²SCAN+rVV10's. The clean slab was relaxed in each semilocal method, also from one random shake, which found nothing lower by over 0.02 eV.", "method": {"r²SCAN+rVV10": "Plane-wave PAW in the DFT code, with a cutoff of 510 eV (the middle of a smooth one), 3 × 3 k-points centred on Γ, Gaussian smearing of 0.15 eV extrapolated to zero, and a dipole correction. Spin is collinear, with a free moment. Each site and saddle is converged to 0.03 eV/Å on DFT's own forces, and each saddle's DFT curvature along its path is negative or nearly zero, unless a doubt says otherwise. Forces had an SCF tolerance of 1e-6 eV an atom, which is looser than the default. Each energy had the default, and the program's search for lower electronic states.", "rev-vdW-DF2": "Converged in the same way in the same cell, with a cutoff of 420 eV. Its points began at r²SCAN+rVV10's, and it had no search of its own for other sites or paths.", "RPBE": "Converged in the same way in the same cell, with a cutoff of 420 eV. Its points began at r²SCAN+rVV10's, and it had no search of its own for other sites or paths.", "search": "The learned potential PET-OMat-S v1.0.0, corrected to this case's 14 r²SCAN+rVV10 points, proposed the structures. From 7 unlike places it found 2 sites and traced 2 paths between sites. Exchange with the surface's atoms isn't covered. Every energy here is DFT's, but which sites a saddle joins, and the stability of each point in other directions, rest on that corrected potential.", "left_out": "The energies have no zero-point or thermal part, and no spin–orbit coupling. The cell is neutral, and the surface has no defects but those named."}, "known_errors": ["Against 87 measured barriers on flat faces, mostly of metals, r²SCAN+rVV10's median error is 26% (0.08 eV), more often too high than too low, which misses our mark of 20%. Between cases that share an adatom or a substrate and differ by over 0.1 eV, it has the right order in 169 of 186 pairs, with a mean error of 47% of the mean difference. The measurements have errors too, and those of different laboratories sometimes differ severalfold. Only 9 of them aren't on metals (Ge(001), Si(001), TiO2(110), graphene), and there the median error is 31% (0.09 eV), or 26% in PBEsol.", "Against 26 measured adsorption energies of metal atoms, nearly all on metals, r²SCAN+rVV10's median error is 26% (0.53 eV; always guessing the measured median gives 15%), and it binds too strongly in 21. That misses our mark of 10%.", "A harder search from other starts, begun on another potential, was made for 19 random cases of this sort (4 slower ones, on the less symmetric faces above all, had not ended, and may do worse). It changed 1 of 18 barriers by over 0.03 eV (+0.12 eV), and 3 more had a value in only one of the searches. Rearranged structures are only met by chance, and it met one over 0.1 eV below the usual search's lowest in 4 of those cases. In one its lowest site was 0.1 eV (3%) lower.", "Thicker or wider slabs of this sort weren't tried with an adatom."], "meanings": "An adsorption energy is from the clean slab and the free atom, and is negative where the atom binds. A barrier for hopping is the highest saddle on the lowest route that was found from the adatom's lowest site to a copy of it, less that site's energy. A structure counts as rearranged, and not as a site, if an atom of the slab has left its place, or if the adatom lies over 2 Å below where it would touch the slab from above (by covalent radii).", "energies_eV": {"barrier for hopping, in the easiest direction": {"r²SCAN+rVV10": 1.204, "rev-vdW-DF2": 1.273, "RPBE": 1.215}, "adsorption energy": {"r²SCAN+rVV10": -4.554, "rev-vdW-DF2": -4.362, "RPBE": -3.929}}, "agreement_between_methods": ["The barrier for hopping spans 0.069 eV among these 3 methods, or 6% of their mean size.", "The adsorption energy spans 0.625 eV among these 3 methods, or 15% of their mean size.", "They agree on the sign of each energy that more than one of them gives."], "rates_per_second": {"about": "At 25, 100, 250 and 400 °C, for crossing one copy of that saddle from the site that its barrier counts from, by transition-state theory with no tunnelling or recrossing. Every method takes r²SCAN+rVV10's prefactors, which treat the adatom alone, on a held slab, as a quantum harmonic oscillator. The prefactors haven't been checked against measurements, and an error of 0.1 eV in a barrier changes a rate 49-fold at 25 °C and 5.6-fold at 400 °C.", "hopping, in the easiest direction": {"prefactor": "8.5e12, 8.4e12, 8.3e12, 8.2e12 (from vibrations of 5.1, 6.0 and 6.0 THz at the site, and 3.7 and 6.2 THz across the saddle)", "r²SCAN+rVV10": "3.8e-8, 4.6e-4, 2.1e1, 7.9e3", "rev-vdW-DF2": "2.6e-9, 5.4e-5, 4.5e0, 2.4e3", "RPBE": "2.5e-8, 3.3e-4, 1.6e1, 6.6e3", "fastest_over_slowest": "15, 8.5, 4.6, 3.3"}}, "routes_in_r²SCAN+rVV10": {"barrier for hopping, in the easiest direction": "Routes of this height span the whole plane. On the corrected potential one of them has 2 moves, of 2.3 and 2.3 Å, and advances by (1.9, -3.2) Å."}, "sites_and_saddles_in_r²SCAN+rVV10": {"lowest site": {"nearest_neighbours_A": "3 Si at 2.44, 1 Si at 2.48, 3 Co at 2.59", "height_over_the_clean_slab's_outermost_atom_A": 0.9, "most_displaced_atom_of_the_slab": "Si, by 0.17 Å", "adatom's_Bader_charge_e": 0.69, "adatom's_Hirshfeld_moment_muB": 3.88, "cell's_moment_muB": 4.19, "change_in_the_work_function_eV": -0.36, "atoms_around_the_adatom_A": "Mn 0.00 0.00 0.00; Si 0.00 -2.31 -0.80; Si -2.00 1.15 -0.80; Si 2.00 1.15 -0.80; Si 0.00 0.00 -2.48; Co -1.83 -1.06 -1.49; Co 0.00 2.11 -1.49; Co 1.83 -1.06 -1.49"}, "saddle of the hop": {"energy_over_the_lowest_site_eV": 1.204, "nearest_neighbours_A": "1 Co at 2.31, 2 Si at 2.56", "height_over_the_clean_slab's_outermost_atom_A": 1.55, "most_displaced_atom_of_the_slab": "Si, by 0.07 Å", "adatom's_Bader_charge_e": 0.71, "adatom's_Hirshfeld_moment_muB": 4.47, "cell's_moment_muB": 4.66, "change_in_the_work_function_eV": -0.83, "adatom's_rough_share_of_the_motion_along_the_path": 0.94, "atoms_around_the_adatom_A": "Mn 0.00 0.00 0.00; Co 0.00 0.51 -2.26; Si -1.94 -0.60 -1.55; Si 1.95 -0.60 -1.55; Si 0.00 2.69 -1.54; Si 0.00 -1.67 -3.04; Si -1.88 1.58 -3.04; Si 1.88 1.58 -3.04; Co -1.87 -2.75 -2.21; Co 1.87 -2.75 -2.21; Si 0.00 -3.86 -1.57"}, "other site 1": {"energy_over_the_lowest_site_eV": 1.178, "nearest_neighbours_A": "1 Co at 2.28", "height_over_the_clean_slab's_outermost_atom_A": 1.54, "most_displaced_atom_of_the_slab": "Si, by 0.07 Å", "adatom's_Bader_charge_e": 0.72, "adatom's_Hirshfeld_moment_muB": 4.45, "cell's_moment_muB": 4.66, "change_in_the_work_function_eV": -0.81, "atoms_around_the_adatom_A": "Mn 0.00 0.00 0.00; Co 0.00 0.00 -2.28; Si 0.00 2.20 -1.52; Si -1.91 -1.11 -1.53; Si 1.91 -1.11 -1.53; Si -1.88 1.08 -3.03; Si 1.88 1.08 -3.03; Si 0.00 -2.18 -3.03"}}, "clean_surface": {"work_function_eV": {"r²SCAN+rVV10": 5.36, "rev-vdW-DF2": 5.28, "RPBE": 5.04}}, "free_atom": {"moment_muB": {"r²SCAN+rVV10": 5.0, "rev-vdW-DF2": 5.0, "RPBE": 5.0}}, "run_times": ["r²SCAN+rVV10 relaxation of a clean slab (81 atoms): 831 s on 16 vCPUs (AMD EPYC).", "search for sites and paths on the learned potential PET-OMat-S v1.0.0 (82 atoms): 116 s on 8 vCPUs (AMD EPYC).", "r²SCAN+rVV10 single points that steer the search in the DFT code, 4 runs (82 atoms): 11 to 16 s each on one H100.", "search for sites and paths on the learned potential PET-OMat-S v1.0.0, corrected to the DFT points so far, 3 runs (82 atoms): 94 to 223 s each on 8 vCPUs (AMD EPYC, Intel Xeon).", "r²SCAN+rVV10 points that settle a minimum, and its search for lower states, in the DFT code, 2 runs (82 atoms): 37 to 166 s each on one H100.", "r²SCAN+rVV10 points that settle a saddle, and its search for lower states, in the DFT code (82 atoms): 45 s on one H100.", "r²SCAN+rVV10 single point of a clean slab, with the search for lower states, in the DFT code (81 atoms): 349 s on 16 vCPUs (AMD EPYC).", "r²SCAN+rVV10 states of a free atom in the DFT code (1 atoms): 39 s on 8 vCPUs (AMD EPYC).", "r²SCAN+rVV10 single points for the adatom's vibrations in the DFT code, 2 runs (82 atoms): 32 to 34 s each on one H100.", "rev-vdW-DF2 relaxation of a clean slab, 2 runs (81 atoms): 42 to 301 s each on 16 vCPUs (AMD EPYC).", "rev-vdW-DF2 single point of a clean slab, with the search for lower states, in the DFT code (81 atoms): 312 s on 16 vCPUs (AMD EPYC).", "rev-vdW-DF2 states of a free atom in the DFT code (1 atoms): 22 s on 8 vCPUs (AMD EPYC).", "rev-vdW-DF2 points that settle a minimum, and its search for lower states, in the DFT code (82 atoms): 29 s on one H100.", "rev-vdW-DF2 points that settle a saddle, and its search for lower states, in the DFT code (82 atoms): 33 s on one H100.", "RPBE relaxation of a clean slab, 2 runs (81 atoms): 31 to 265 s each on 16 vCPUs (AMD EPYC, Intel Xeon).", "RPBE single point of a clean slab, with the search for lower states, in the DFT code (81 atoms): 216 s on 16 vCPUs (AMD EPYC).", "RPBE states of a free atom in the DFT code (1 atoms): 13 s on 8 vCPUs (AMD EPYC).", "RPBE points that settle a minimum, and its search for lower states, in the DFT code (82 atoms): 27 s on one H100.", "RPBE points that settle a saddle, and its search for lower states, in the DFT code (82 atoms): 30 s on one H100."]}